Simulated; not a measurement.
{"formula": "PdS2", "space_group": "Pbca", "property": "the paramagnet's gap, local moments and mass enhancement, from its d electrons' repulsion", "method": {"name": "DFT+DMFT, starting from the crystal as relaxed in r²SCAN+rVV10", "program": "w2dynamics 1.1.5; Quantum ESPRESSO 7.5; TRIQS 4.0.2", "settings": {"double_counting": "fixed", "kelvin": 600, "anion_u": true}, "run_in": "r²SCAN+DMFT at 600 K with a fixed double counting", "by_quantity": ["band gap: r²SCAN+DMFT at 600 K with a fixed double counting, paramagnetic"], "in_general": "Dynamical mean-field theory solves open d shells' density–density repulsion by quantum Monte Carlo, without magnetic order, spin–orbit coupling or correlations between atoms. It starts from DFT, with a fixed U lowering anions' p levels. U is from linear response (±0.5 eV), and J 70% of the atom's. Gaps are mostly within 1 eV of measurement (Fe₂O₃'s is nearly doubled), γ within about threefold. Some Mott insulators stay metallic. Its bands are r²SCAN's, or PBEsol's if that loop fails, lets a d count run away or loses a high spin. In our tests its gaps on r²SCAN's and PBEsol's bands differed by up to about 0.8 eV, either way. On r²SCAN's its γ was lower in 9 of 10 metals, typically by 15%, and so further below measurement in 8. On r²SCAN's bands over a third of the high-spin oxides of Mn, Fe and Co didn't settle, and so got no values. On PBEsol's, the fluoride MnF₂'s gap is 2 to 4 eV too narrow. Quantum ESPRESSO gives the bands and U. TRIQS gives the orbitals and lattice sums, and w2dynamics the Monte Carlo, which TRIQS repeats. Our own scripts run the loop, fit the self-energy, and derive gaps, masses and γ.", "caveats": ["A broad band may give none, though it holds many states. The gap is found from a self-energy that is continued from imaginary frequencies, so gaps that differ by under about 0.4 eV may differ only by noise.", "Hund's coupling, the double counting and the use of a U on anions were chosen here to suit measured gaps, masses and heat capacities, perhaps including this crystal's."]}, "notes": ["DFT+DMFT of the paramagnet at 600 K, by w2dynamics and TRIQS on Quantum ESPRESSO's r²SCAN bands without spin (with a GGA's pseudopotentials). The p levels are lowered by a fixed U, from linear response in other compounds: 3 eV on S. The d shells have U from linear response in PBEsol and J at 70% of the free atom's: 5.5 and 0.70 eV for Pd. The double counting is fixed at the bands' own d counts, which holds the shells near those, in place of the density's feedback."], "structure": {"cell": {"a": 5.479, "b": 5.562, "c": 7.512}, "sites": [["Pd", "4a", 0, 0, 0], ["S", "8c", 0.1049, 0.1104, 0.4175]], "relaxed_in": "r²SCAN+rVV10", "starting_structure": "a measured one from the Crystallography Open Database"}, "values": {"paramagnet's_state_by_DMFT_(insulator_semimetal_bad_metal_damped_metal_or_Fermi_liquid)": "insulator", "paramagnet's_gap_by_DMFT_in_eV": 0.4, "magnetic_ions'_share_of_the_states_at_the_poorer_edge_of_the_gap_by_DMFT_taken_as_0_if_there_is_no_gap_or_a_wide_band_sets_it_in_%": 0, "mass_enhancement_by_DMFT": null, "electronic_heat_capacity_coefficient_γ_by_DMFT_per_formula_unit_in_mJ/(mol_K²)": null, "paramagnet's_largest_lasting_local_moment_along_one_axis_by_DMFT_in_μB": 0.0, "largest_instantaneous_local_moment_along_one_axis_by_DMFT_in_μB": 0.83}, "notes_on_the_results": {"notes": ["The paramagnet is an insulator, with a gap of 0.4 eV, where the bands have a gap of 0.3 eV. In their nearest 0.5 eV, the main bodies of states are 33% Pd d on the filled side and 42% Pd d on the empty one. They begin 0.2 eV further apart than the gap's edges, so the few states that set it may be of another kind.", "Pd's d shell holds 9.14 electrons with its share of the bonds (9.07 in the bands), and that number fluctuates by ±0.66. Electrons in each orbital, lowest level first (x and y lie about along the site's four shortest bonds): dxy 1.95; dyz 1.97; dxz 1.98; dz² 1.97; dx²−y² 1.27.", "Pd's moment is 0.83 μB at any instant, as a root mean square along one axis, and 0.00 μB of that lasts rather than being screened. Its d states peak at about −3.3 and +0.8 eV from the middle of the gap. Peaks that lie over 1 eV away are rough, and may merge. A broad band may give none, though it holds many states. The gap is found from a self-energy that is continued from imaginary frequencies, so gaps that differ by under about 0.4 eV may differ only by noise."], "on_the_method": {"caveats": ["In their nearest 0.5 eV, the main bodies of states are 33% Pd d on the filled side and 42% Pd d on the empty one. They begin 0.2 eV further apart than the gap's edges, so the few states that set it may be of another kind."]}}, "run_times": {"this_calculation": ["Quantum ESPRESSO, DFPT@PBEsol linear-response Hubbard U with its ground state (12 atoms, 1 perturbed atom, coarse k- and q-meshes): 9.2 min on 16 vCPUs (AMD EPYC)."]}}